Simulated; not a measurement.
{"formula": "Ba2BiScO6", "space_group": "Fm-3m", "property": "band gap under pressure", "method": {"name": "r²SCAN, from cells of slightly less and more volume with the shape and atoms relaxed, at 0 K", "program": "dft", "known_error": "In our tests of r²SCAN on nine mostly stiff crystals without moments, the gap's dE/d ln V was on average 1.0 eV from the measured one and its dE/dP 7 meV per GPa, though a soft crystal's error per GPa can be many times that."}, "notes": ["The slopes leave out spin–orbit coupling, which can change them.", "The remaining notes are on the crystal's structure and ground state.", "The gap in r²SCAN is typically 20 to 30% too narrow, by our tests."], "values": {"gap_slope_with_pressure_meV_per_GPa": 55.7, "gap_slope_with_log_volume_eV": -7.68, "least_direct_gap_slope_with_log_volume_eV": -7.73, "hydrostatic_bulk_modulus_GPa": 138}, "structure": {"cell": {"a": 8.383}, "sites": [["Ba", "8c", 0.25, 0.25, 0.25], ["Bi", "4a", 0, 0, 0], ["Sc", "4b", 0.5, 0.5, 0.5], ["O", "24e", 0.2499, 0, 0]], "relaxed_in": "r²SCAN", "starting_structure": "a calculated one from the Alexandria database"}, "ground_state": {"method": "r²SCAN", "program": "dft", "energy_above_hull_meV_per_atom": 0, "band_gap_eV": 2.38, "band_gap_with_spin_orbit_eV": 2.41, "magnetic_order": "none"}, "notes_on_the_results": {"notes": ["With 2% less and more volume (steps of 0.02 in ln V), and the shape and atoms relaxed, the pressure changes by +2.88 and −2.63 GPa, which is a bulk modulus of 138 GPa.", "The r²SCAN gap changes by +156 meV when squeezed and by −151 meV when stretched, so dE/d ln V is −7.68 eV and dE/dP is 55.7 meV per GPa.", "The least direct gap changes by +157 meV when squeezed and by −152 meV when stretched, so its dE/d ln V is −7.73 eV and its dE/dP is 56.1 meV per GPa."]}, "run_times": {"this_property": ["r²SCAN relaxation in a fixed cell, 3 runs (10 atoms, 7×7×7 k-mesh): from 12 s (1 step) to 20 s (3 steps) on 4 vCPUs (AMD EPYC), summing to 52 s.", "r²SCAN single point with band energies, 3 runs (10 atoms, 4×4×4 k-mesh): from 9 s to 12 s (both of those: bands at 23 k-points) on 4 vCPUs (AMD EPYC), summing to 31 s.", "Together these used 5.5 vCPU-minutes."]}}